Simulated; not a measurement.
{"formula": "C15H15N5O3Zn", "space_group": "P-1", "property": "relaxed structure and formation energy", "method": {"name": "r²SCAN+rVV10", "program": "dft", "known_error": "On molecular and organic crystals with hydrogen in our tests, none with a Hubbard U, it put 14 formation energies 0.1 eV per atom below their measured enthalpies, and made volumes 5% too small, on average. Its competing phases and elements may have used any of our builds. Put on one zero, their energies agreed within 0.13 meV per atom in nine of ten, but about one magnetic run in fifty ended in another state."}, "notes": ["The hull is built from a list of measured and predicted phases of these elements, in the same method. Most of those were relaxed by a learned potential and then loosely by DFT, which in a few left the potential's cell as it was.", "The formation energy leaves out zero-point energy, which matters with so much hydrogen, and in our tests those of compounds rich in N–H bonds lay 0.06 to 0.19 eV per atom below their measured enthalpies.", "The cohesive energy is relative to free atoms, and not to free molecules.", "An organic compound can lie far above the hull and still keep, since its bonds change only over high barriers.", "The groups are judged by their atoms' distances, and leave out bonds to metals.", "A label such as C1 counts that element's sites, in the structure's order.", "The formation energy is relative to hcp Zn, graphite, O₂ molecules, N₂ molecules and H₂ molecules.", "Our list of phases has no other structure of this formula, so none was compared.", "In a crystal of molecules, the gap in r²SCAN+rVV10 was typically 35 to 45% narrower than by G₀W₀ in our tests."], "structure": {"cell": {"a": 8.446, "b": 9.469, "c": 10.879, "alpha": 89.3, "beta": 63.16, "gamma": 82.52}, "sites": [["Zn", "2i", 0.2051, 0.1863, 0.1443], ["C", "2i", 0.0177, 0.9395, 0.1786], ["C", "2i", 0.0446, 0.4804, 0.1336], ["C", "2i", 0.1718, 0.6455, 0.7702], ["C", "2i", 0.1742, 0.9143, 0.0343], ["C", "2i", 0.1675, 0.1595, 0.43], ["C", "2i", 0.2484, 0.5067, 0.7594], ["C", "2i", 0.2829, 0.6437, 0.3308], ["C", "2i", 0.3003, 0.7537, 0.4073], ["C", "2i", 0.3734, 0.0494, 0.8664], ["C", "2i", 0.3808, 0.2641, 0.4362], ["C", "2i", 0.3921, 0.2706, 0.3069], ["C", "2i", 0.3822, 0.6295, 0.1893], ["C", "2i", 0.4174, 0.8487, 0.3375], ["C", "2i", 0.4829, 0.1595, 0.8074], ["C", "2i", 0.4983, 0.273, 0.8862], ["O", "2i", -0.0059, 0.955, 0.7475], ["O", "2i", 0.0914, 0.15, 0.7846], ["O", "2i", 0.4122, 0.2895, 0.0189], ["N", "2i", 0.0116, 0.3478, 0.1627], ["N", "2i", 0.1086, 0.4293, 0.8213], ["N", "2i", 0.2379, 0.1935, 0.5122], ["N", "2i", 0.2579, 0.2044, 0.3043], ["N", "2i", 0.2734, 0.0348, -0.0043], ["H", "2i", 0.0534, 0.1034, 0.4623], ["H", "2i", 0.1132, 0.3202, 0.8256], ["H", "2i", 0.1237, 0.8894, 0.9615], ["H", "2i", 0.1759, 0.5121, 0.0795], ["H", "2i", 0.1897, 0.1694, 0.6158], ["H", "2i", 0.2337, 0.7403, 0.7343], ["H", "2i", 0.1926, 0.5669, 0.3838], ["H", "2i", 0.2612, 0.8184, 0.0363], ["H", "2i", 0.2231, 0.7644, 0.5185], ["H", "2i", 0.3862, 0.4577, 0.7154], ["H", "2i", 0.3786, 0.9706, 0.7915], ["H", "2i", 0.3764, 0.5402, 0.1306], ["H", "2i", 0.4339, 0.9344, 0.3944], ["H", "2i", 0.4593, 0.303, 0.4804], ["H", "2i", 0.4839, 0.3176, 0.2162]], "relaxed_in": "r²SCAN+rVV10", "before_relaxation": {"source": "a measured one from the Crystallography Open Database", "space_group": "P-1", "cell": {"a": 8.608, "b": 9.683, "c": 10.836, "alpha": 88.96, "beta": 66.64, "gamma": 85.47}, "sites": [["Zn", "2i", 0.1901, 0.1964, 0.1456], ["C", "2i", 0.014, 0.941, 0.1806], ["C", "2i", 0.0425, 0.4824, 0.1402], ["C", "2i", 0.163, 0.6428, 0.7672], ["C", "2i", 0.1672, 0.9138, 0.0513], ["C", "2i", 0.169, 0.1612, 0.4269], ["C", "2i", 0.2295, 0.5105, 0.757], ["C", "2i", 0.3065, 0.6455, 0.3104], ["C", "2i", 0.3162, 0.761, 0.3795], ["C", "2i", 0.3628, 0.047, 0.8872], ["C", "2i", 0.3835, 0.252, 0.4382], ["C", "2i", 0.3885, 0.2623, 0.3119], ["C", "2i", 0.4085, 0.6274, 0.1768], ["C", "2i", 0.4262, 0.856, 0.3114], ["C", "2i", 0.4686, 0.157, 0.8262], ["C", "2i", 0.476, 0.2768, 0.8975], ["O", "2i", 0.006, 0.9472, 0.755], ["O", "2i", 0.0883, 0.1527, 0.7802], ["O", "2i", 0.386, 0.2995, 0.0244], ["N", "2i", 0.0098, 0.353, 0.1674], ["N", "2i", 0.097, 0.4328, 0.8156], ["N", "2i", 0.2426, 0.1864, 0.5103], ["N", "2i", 0.2513, 0.2054, 0.3056], ["N", "2i", 0.2582, 0.0394, 0.0096], ["H", "2i", 0.0694, 0.1164, 0.4522], ["H", "2i", 0.1024, 0.3441, 0.823], ["H", "2i", 0.1319, 0.8866, 0.9833], ["H", "2i", 0.1512, 0.5114, 0.0952], ["H", "2i", 0.2076, 0.1654, 0.5938], ["H", "2i", 0.2247, 0.7195, 0.7345], ["H", "2i", 0.2306, 0.5807, 0.3548], ["H", "2i", 0.2406, 0.8418, 0.0643], ["H", "2i", 0.2488, 0.7736, 0.4704], ["H", "2i", 0.344, 0.4796, 0.7178], ["H", "2i", 0.3714, 0.9724, 0.8313], ["H", "2i", 0.4004, 0.5478, 0.1334], ["H", "2i", 0.4324, 0.9338, 0.3582], ["H", "2i", 0.4617, 0.2828, 0.469], ["H", "2i", 0.4724, 0.3025, 0.2402]]}}, "values": {"formation_energy_eV_per_atom": -0.222, "energy_above_hull_meV_per_atom": 181, "cohesive_energy_eV_per_atom": 4.96, "band_gap_eV": 2.67, "gap_is_direct": false, "least_direct_gap_eV": 2.71, "density_g_per_cm3": 1.64, "volume_Å3_per_atom": 9.85, "magnetic_order": "none", "covalent_groups_of_non_metals_per_formula_unit": {"C9H7NO3": 1, "C3H4N2": 2}, "dimensions_of_bonding": 0, "is_polar": false, "nearest_neighbours_Å": {"N–H": 1.03, "C–H": 1.08, "C–O": 1.26, "C–N": 1.29, "C–C": 1.37, "Zn–N": 2.0}, "neighbours": {"Zn": "3 N (2 at 2.00 and 1 at 2.03 Å) and 2 O at 2.03 and 2.18 Å [distorted ZnN₃O₂ trigonal bipyramid]", "C1": "2 O at 1.26 Å (125° apart) and 1 C at 1.52 Å", "C2 and C5": "1 H at 1.08 Å and 2 N at 1.32 to 1.34 Å (N–C–N 111°)", "C3, C6, C9, C10 and C11": "1 H at 1.08 to 1.09 Å, 1 C at 1.37 to 1.43 Å and 1 N at 1.29 to 1.38 Å (C–C–N 106 to 127°)", "C4": "2 H at 1.10 Å (107° apart), 1 N at 1.45 Å and 1 C at 1.52 Å (N–C–C 111°)", "C7, C8, C12 and C13": "1 H at 1.08 to 1.09 Å and 2 C at 1.38 to 1.42 Å (C–C–C 118 to 122°)", "C14": "3 C (1 at 1.41, 1 at 1.43 and 1 at 1.44 Å)", "C15": "1 O at 1.29 Å and 2 C at 1.42 and 1.44 Å", "O1 and O3": "1 C at 1.26 to 1.29 Å and 1 Zn at 2.03 to 2.18 Å (C–O–Zn 113 to 126°)", "O2": "1 C at 1.26 Å", "N1 and N4": "2 C at 1.32 to 1.38 Å (106° apart) and 1 Zn at 2.00 to 2.03 Å", "N2 and N3": "1 H at 1.03 to 1.04 Å and 2 C at 1.34 to 1.37 Å (C–N–C 108°)", "N5": "2 C at 1.29 and 1.45 Å (118° apart) and 1 Zn at 2.00 Å", "H1, H3, H4, H6, H7, H8, H9, H10, H11, H12, H13, H14 and H15": "1 C at 1.08 to 1.10 Å", "H2 and H5": "1 N at 1.03 to 1.04 Å, facing 1 O at 1.66 to 1.73 Å (N–H···O 157 to 172°)"}, "lowest_mixture_of_other_formulas": [{"formula": "C", "share_of_atoms": 0.359}, {"formula": "NH3", "space_group": "P2_13", "share_of_atoms": 0.308, "formation_energy_eV_per_atom": -0.365, "structure_is_from": "the Materials Project"}, {"formula": "NH4CH2O2N", "space_group": "Ibam", "share_of_atoms": 0.282, "formation_energy_eV_per_atom": -0.731, "structure_is_from": "the Materials Project"}, {"formula": "ZnO", "space_group": "P6_3mc", "share_of_atoms": 0.051, "formation_energy_eV_per_atom": -1.665, "structure_is_from": "the Materials Project"}], "energy_above_that_mixture_meV_per_atom": 181}, "measured": ["Measured at an unlisted temperature: a = 8.608 Å, b = 9.683 Å, c = 10.836 Å, α = 88.96°, β = 66.64° and γ = 85.47° (Marsh, Acta Crystallographica B, 2009; COD 2104595). The relaxed volume is 7.0% smaller. In the measured cell, the relaxed fractional coordinates put every atom but H within 0.29 Å of its measured place, and every H within 0.49 Å. A measured place of H is often rough, above all where it was found with X-rays, which hardly see H and put it too near the atom that it is bonded to."], "notes_on_the_results": {"notes": ["DFT reaches this structure both by itself and after a learned potential has taken the relaxation's first steps. No distortion of lower symmetry was looked for, except any that an order of spins or orbitals brings, so the crystal may be unstable against one.", "Its volume ends 7% smaller than in the measured structure from which it began. The calculation leaves out thermal and zero-point expansion.", "The strongest bonds, judged by their lengths, form separate ZnC₁₅O₃N₅H₁₅ groups, and the shortest contact between those is O–H at 1.66 Å. Between atoms other than H it is O–N at 2.70 Å.", "No moments survive from a start with parallel spins.", "The band gap is indirect, from the zone-boundary point k = (0.5, 0, 0.5) to the zone-boundary point k = (0, 0.5, −0.5). The least direct gap lies at a point near k = (0.2, −0.3, 0.02). Here k is in the reciprocal axes of the conventional cell."]}, "run_times": {"relaxation_and_ground_state": ["The learned potential PET-MAD, first guess at the structure, which DFT may not use (78 atoms): 62 s on 4 vCPUs (AMD EPYC).", "r²SCAN+rVV10 single point, 2 runs (78 atoms, spin-polarised): 12 s (12 k-points) and 17 s (18 k-points) on 16 vCPUs (AMD EPYC).", "r²SCAN+rVV10 relaxation, 5 runs (78 atoms): from 10 s (12 k-points, 2 steps) to 68 s (12 k-points, 27 steps) on 16 vCPUs, summing to 2.6 min.", "r²SCAN+rVV10 single point with band energies, 3 runs (78 atoms, 18 k-points): from 12 s (bands at 29 k-points) to 27 s (bands at 70 k-points) on 16 vCPUs (AMD EPYC), summing to 51 s.", "Together these used 68 vCPU-minutes."]}}